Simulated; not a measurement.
{"material": "C2/m Ta₂Te₃(20-1) on P6₃/mmc Ti₂GaN(0001)", "family": "joints between two conductors", "design": {"substrate": "Ti2GaN", "film": "Ta2Te3", "fit": 1}, "method": "One abrupt interface between two stoichiometric slabs in vacuum, at 0 K, with the film strained to the substrate. Indices are on the axes of each space group's standard setting. Each crystal was relaxed beforehand in r²SCAN+rVV10 in VASP. The learned potential PET-MAD ranked its faces and endings, and with D3 chose the arrangement, and but for magnetic metals and some other magnets set the film's thinning and inner displacements and each slab's far face, which DFT holds as they are. r²SCAN+rVV10 in our DFT code (PAW, 480 eV, dipole correction) relaxed up to 6 Å on each side of the interface, and the same atoms of each slab alone, for up to three pairs of endings. The values are those of the pair with the highest work of separation less the cost of its two cuts, which is the potential's less what the bare slabs gain in DFT.", "check_against_measurements": {"summary": "The works were compared with published values for 30 pairs. The 6 pairs of solid elements, whose values rest on estimated surface energies, were 0.27 J/m² off (root mean square), but the 24 of a metal on a carbide, nitride or boride, mostly measured as liquid drops and then raised by 28% (the median by which the solid metals' calculated surface energies exceed their liquids' measured surface tensions), were 1.3 J/m² too high on average, and their differences hardly beat predicting none (1.15 against 1.26 J/m²). The work functions of 41 faces, nearly all of elements, were 0.31 eV off, and 0.11 eV too low on average. Works between other compounds, and the distance, are unchecked. About a fifth of the library was added after this comparison: most of its magnets, ordered alloys and semimetals, every crystal of over 24 atoms, and those with Pr, Nd or a noble gas.", "properties": {"work of separation": {"bar": "missed, with an error in a change of 1.18 J/m², against a bar of 0.45 and 1.44 for predicting no change", "least_change_taken_as_resolved": "1.45 J/m²"}, "contact potential": {"bar": "missed, with an error in a change of 0.41 eV, against a bar of 0.30 and 0.82 for predicting no change", "least_change_taken_as_resolved": "0.45 eV"}}}, "warnings": ["Nothing tests how far the two crystals would react in time, or whether this interface could be grown. Other faces, endings or oxygen contents can give very different values."], "substrate": {"formula": "Ti2GaN", "space_group": "P6_3/mmc", "lattice_lengths_A": [2.993, 2.993, 13.243], "face": "(0001)", "cells_in_the_ending": 1, "outer_planes_before_relaxing": "Ti, N at 1.2 Å, Ti at 2.3 Å", "on_the_relaxed_bare_face": "each element's outermost atom lies at a depth of 0.0 Å for Ti, 1.1 Å for N and 4.4 Å for Ga", "bare_work_function_eV": 4.86}, "film": {"formula": "Ta2Te3", "space_group": "C2/m", "lattice_lengths_A": [14.65, 3.519, 12.299], "face": "(20-1)", "cells_in_the_ending": 1, "outer_planes_before_relaxing": "Te, Te₂ at 0.8 Å, Ta at 1.9 Å, Ta at 2.3 Å", "on_the_relaxed_bare_face": "each element's outermost atom lies at a depth of 0.0 Å for Te and 2.0 Å for Ta", "note": "The lattice lengths are the unstrained crystal's, and the bare levels the strained film's.", "bare_work_function_eV": 4.82}, "fit": "3 cells of Ta₂Te₃(20-1) on 14 of Ti₂GaN(0001), with [112] along [01-10], in 108.6 Å² and 172 atoms; the film is strained by +4.1% and −3.8% in the plane and −0.4% along its normal", "values": {"work_of_separation_J_per_m2": 1.89, "shortest_distance_across_A": 2.57, "contact_potential_eV": -0.04}, "standard_errors": {}, "definitions": {"work_of_separation_J_per_m2": "The energy to part the interface into two relaxed slabs, with the film still strained.", "shortest_distance_across_A": "The shortest distance between an atom of the substrate and one of the film.", "contact_potential_eV": "The film's work function less the substrate's, on the bare faces that join."}, "search": ["the learned potential PET-MAD, with D3's dispersion, relaxed 32 placings of 2 pairs of endings, and has a work of separation of 2.42 J/m² for this one", "Ti₂GaN ends, before relaxing and in one cell of its face, in Ti, N at 1.2 Å, Ti at 2.3 Å", "Ta₂Te₃ ends, before relaxing and in one cell of its face, in Te, Te₂ at 0.8 Å, Ta at 1.9 Å, Ta at 2.3 Å"], "other_endings": [], "bonding": "shortest distance across 2.57 Å (Te–Ti, the film's atom first); contacts within 1.17 times their covalent radii and 0.7 Å of both atoms' shortest: Te–Ti 17.5 per nm² at 2.57–3.32 Å", "structure": {"cell_A": [[-8.979, -5.184, 0.0], [2.993, -10.368, 0.0], [0.0, 0.0, 38.4]], "symbols": "Ga Ti N Ti Ga Ti N Ti Ga Ti N Ti Ga Ti N Ti Ga Ti N Ti Ga Ti N Ti Ga Ti N Ti Ga Ti N Ti Ga Ti N Ti Ga Ti N Ti Ga Ti N Ti Ga Ti N Ti Ga Ti N Ti Ga Ti N Ti Ga Ti N Ti Ga Ti N Ti Ga Ti N Ti Ga Ti N Ti Ga Ti N Ti Ga Ti N Ti Ga Ti N Ti Ga Ti N Ti Ga Ti N Ti Ga Ti N Ti Ga Ti N Ti Ga Ti N Ti Ga Ti N Ti Ga Ti N Ti Te Te Te Ta Ta Ta Ta Te Te Te Te Te Te Ta Ta Ta Ta Te Te Te Te Te Te Ta Ta Ta Ta Te Te Te Te Te Te Ta Ta Ta Ta Te Te Te Te Te Te Ta Ta Ta Ta Te Te Te Te Te Te Ta Ta Ta Ta Te Te Te", "substrate_atoms": 112, "positions_from_the_learned_potential_A": [[-4.49, -11.23, 6.64], [-3.0, -12.1, 8.8], [-4.49, -12.96, 9.95], [-4.49, -11.23, 11.1], [-2.99, -12.1, 13.24], [-4.5, -11.22, 15.4], [-4.49, -12.97, 16.51], [-3.0, -12.11, 17.68], [-5.99, -8.64, 6.64], [-4.49, -9.5, 8.8], [-5.99, -10.37, 9.95], [-5.99, -8.64, 11.1], [-4.49, -9.5, 13.24], [-5.97, -8.64, 15.43], [-5.99, -10.37, 16.57], [-4.49, -9.5, 17.74], [-7.49, -6.05, 6.64], [-5.99, -6.91, 8.8], [-7.49, -7.77, 9.95], [-7.49, -6.05, 11.1], [-5.99, -6.91, 13.24], [-7.46, -6.06, 15.41], [-7.47, -7.78, 16.57], [-6.01, -6.91, 17.76], [-3.0, -8.64, 6.64], [-1.5, -9.5, 8.8], [-3.0, -10.37, 9.95], [-3.0, -8.64, 11.1], [-1.5, -9.5, 13.24], [-3.01, -8.63, 15.41], [-3.03, -10.37, 16.53], [-1.52, -9.52, 17.62], [-4.49, -6.05, 6.64], [-3.0, -6.91, 8.8], [-4.49, -7.77, 9.95], [-4.49, -6.05, 11.1], [-2.99, -6.91, 13.24], [-4.49, -6.07, 15.42], [-4.49, -7.77, 16.61], [-2.98, -6.88, 17.73], [-3.0, -13.83, 6.64], [-4.49, -4.32, 8.8], [-5.99, -5.18, 9.95], [-3.0, -13.82, 11.1], [-4.49, -4.32, 13.24], [-6.0, -3.47, 15.37], [-5.98, -5.19, 16.55], [-4.51, -4.31, 17.67], [-0.0, -8.64, 6.64], [1.49, -9.5, 8.8], [-0.0, -10.37, 9.95], [-0.01, -8.64, 11.1], [1.5, -9.5, 13.24], [-0.01, -8.62, 15.37], [-0.0, -10.34, 16.47], [1.51, -9.53, 17.63], [-1.5, -6.05, 6.64], [-0.0, -6.91, 8.8], [-1.5, -7.77, 9.95], [-1.5, -6.05, 11.1], [0.0, -6.91, 13.24], [-1.5, -6.06, 15.38], [-1.49, -7.77, 16.56], [0.02, -6.93, 17.68], [-3.0, -3.46, 6.64], [-1.5, -4.32, 8.8], [-3.0, -5.18, 9.95], [-3.0, -3.45, 11.1], [-1.5, -4.32, 13.24], [-3.0, -3.47, 15.33], [-2.99, -5.18, 16.53], [-1.49, -4.24, 17.54], [-1.5, -11.23, 6.64], [-0.0, -12.1, 8.8], [-1.5, -12.96, 9.95], [-1.5, -11.23, 11.1], [0.0, -12.1, 13.24], [-1.53, -11.21, 15.34], [-1.54, -12.97, 16.45], [-0.05, -12.1, 17.44], [1.49, -6.05, 6.64], [-5.99, -12.1, 8.8], [1.49, -7.77, 9.95], [1.49, -6.05, 11.1], [-5.99, -12.1, 13.24], [1.5, -6.05, 15.4], [1.51, -7.79, 16.53], [-5.97, -12.11, 17.68], [-0.0, -3.46, 6.64], [-7.49, -9.5, 8.8], [-0.0, -5.18, 9.95], [-0.01, -3.45, 11.1], [-7.48, -9.5, 13.24], [0.03, -3.45, 15.37], [0.01, -5.18, 16.53], [-7.48, -9.51, 17.74], [1.49, -11.23, 6.64], [-0.0, -1.73, 8.8], [-1.5, -2.59, 9.95], [1.49, -11.23, 11.1], [0.0, -1.73, 13.24], [1.52, -11.21, 15.34], [-1.48, -2.55, 16.43], [0.0, -1.74, 17.7], [-5.99, -13.83, 6.64], [-4.49, -14.69, 8.8], [2.99, -10.37, 9.95], [-5.99, -13.82, 11.1], [-4.49, -14.69, 13.24], [-5.98, -13.83, 15.38], [-8.96, -5.2, 16.52], [-4.5, -14.69, 17.7], [-7.7, -6.04, 31.76], [-5.15, -3.18, 31.0], [0.48, -10.68, 30.96], [-6.08, -14.93, 29.81], [-6.23, -5.42, 29.48], [-1.49, -11.42, 29.1], [-1.63, -1.91, 28.83], [-8.21, -6.18, 27.68], [-5.57, -3.29, 27.58], [0.02, -10.8, 26.87], [-4.85, -14.59, 24.45], [-2.28, -11.74, 23.8], [-1.58, -1.92, 23.79], [-8.16, -6.23, 22.48], [-3.35, -13.98, 22.21], [-3.57, -2.71, 21.98], [1.33, -10.41, 21.71], [-5.33, -14.72, 20.3], [-4.66, -4.94, 20.34], [-2.03, -2.04, 19.78], [-5.71, -12.95, 31.76], [-3.15, -10.1, 31.0], [-0.52, -7.22, 30.96], [-7.08, -11.47, 29.81], [-4.24, -12.33, 29.48], [-2.48, -7.97, 29.1], [0.36, -8.82, 28.83], [-6.22, -13.09, 27.68], [-3.57, -10.21, 27.58], [-0.98, -7.35, 26.87], [-5.85, -11.14, 24.45], [-3.3, -8.31, 23.76], [0.39, -8.81, 23.77], [-6.15, -13.1, 22.48], [-4.34, -10.57, 22.18], [-1.59, -9.62, 21.93], [0.32, -6.94, 21.69], [-6.3, -11.27, 20.26], [-2.58, -11.85, 20.34], [-0.02, -8.92, 19.76], [-6.71, -9.49, 31.76], [-4.15, -6.64, 31.0], [-1.51, -3.76, 30.96], [-8.08, -8.02, 29.81], [-5.24, -8.87, 29.48], [-3.48, -4.51, 29.1], [-0.63, -5.37, 28.83], [-7.22, -9.64, 27.68], [-4.57, -6.75, 27.58], [-1.97, -3.89, 26.87], [-6.85, -7.68, 24.45], [-4.3, -4.85, 23.8], [-0.61, -5.37, 23.78], [-7.16, -9.66, 22.44], [-5.37, -7.11, 22.16], [-2.62, -6.17, 21.96], [-0.7, -3.53, 21.68], [-7.32, -7.81, 20.22], [-3.63, -8.42, 20.27], [-1.16, -5.59, 19.75]], "relaxed_positions_A": [[-4.49, -11.23, 6.64], [-3.0, -12.1, 8.8], [-4.49, -12.96, 9.95], [-4.49, -11.23, 11.1], [-2.99, -12.1, 13.24], [-4.5, -11.23, 15.4], [-4.49, -12.97, 16.57], [-3.0, -12.08, 17.67], [-5.99, -8.64, 6.64], [-4.49, -9.5, 8.8], [-5.99, -10.37, 9.95], [-5.99, -8.64, 11.1], [-4.49, -9.5, 13.24], [-5.97, -8.64, 15.44], [-5.99, -10.36, 16.58], [-4.49, -9.5, 17.74], [-7.49, -6.05, 6.64], [-5.99, -6.91, 8.8], [-7.49, -7.77, 9.95], [-7.49, -6.05, 11.1], [-5.99, -6.91, 13.24], [-7.46, -6.05, 15.43], [-7.45, -7.79, 16.58], [-5.99, -6.93, 17.82], [-3.0, -8.64, 6.64], [-1.5, -9.5, 8.8], [-3.0, -10.37, 9.95], [-3.0, -8.64, 11.1], [-1.5, -9.5, 13.24], [-3.0, -8.63, 15.42], [-3.02, -10.37, 16.54], [-1.53, -9.53, 17.67], [-4.49, -6.05, 6.64], [-3.0, -6.91, 8.8], [-4.49, -7.77, 9.95], [-4.49, -6.05, 11.1], [-2.99, -6.91, 13.24], [-4.49, -6.07, 15.43], [-4.49, -7.78, 16.61], [-2.97, -6.89, 17.76], [-3.0, -13.83, 6.64], [-4.49, -4.32, 8.8], [-5.99, -5.18, 9.95], [-3.0, -13.82, 11.1], [-4.49, -4.32, 13.24], [-6.0, -3.47, 15.39], [-5.98, -5.2, 16.59], [-4.49, -4.33, 17.67], [-0.0, -8.64, 6.64], [1.49, -9.5, 8.8], [-0.0, -10.37, 9.95], [-0.01, -8.64, 11.1], [1.5, -9.5, 13.24], [0.0, -8.62, 15.41], [0.0, -10.35, 16.5], [1.52, -9.55, 17.68], [-1.5, -6.05, 6.64], [-0.0, -6.91, 8.8], [-1.5, -7.77, 9.95], [-1.5, -6.05, 11.1], [0.0, -6.91, 13.24], [-1.49, -6.05, 15.41], [-1.49, -7.77, 16.58], [0.04, -6.92, 17.72], [-3.0, -3.46, 6.64], [-1.5, -4.32, 8.8], [-3.0, -5.18, 9.95], [-3.0, -3.45, 11.1], [-1.5, -4.32, 13.24], [-3.0, -3.47, 15.35], [-2.98, -5.18, 16.56], [-1.47, -4.23, 17.61], [-1.5, -11.23, 6.64], [-0.0, -12.1, 8.8], [-1.5, -12.96, 9.95], [-1.5, -11.23, 11.1], [0.0, -12.1, 13.24], [-1.52, -11.22, 15.35], [-1.54, -12.98, 16.49], [-0.05, -12.1, 17.48], [1.49, -6.05, 6.64], [-5.99, -12.1, 8.8], [1.49, -7.77, 9.95], [1.49, -6.05, 11.1], [-5.99, -12.1, 13.24], [1.5, -6.05, 15.41], [1.52, -7.79, 16.56], [-5.98, -12.08, 17.69], [-0.0, -3.46, 6.64], [-7.49, -9.5, 8.8], [-0.0, -5.18, 9.95], [-0.01, -3.45, 11.1], [-7.48, -9.5, 13.24], [0.03, -3.45, 15.38], [0.01, -5.18, 16.54], [-7.47, -9.51, 17.76], [1.49, -11.23, 6.64], [-0.0, -1.73, 8.8], [-1.5, -2.59, 9.95], [1.49, -11.23, 11.1], [0.0, -1.73, 13.24], [1.52, -11.21, 15.36], [-1.48, -2.56, 16.46], [0.03, -1.77, 17.7], [-5.99, -13.83, 6.64], [-4.49, -14.69, 8.8], [2.99, -10.37, 9.95], [-5.99, -13.82, 11.1], [-4.49, -14.69, 13.24], [-5.98, -13.83, 15.4], [-8.95, -5.2, 16.57], [-4.48, -14.69, 17.72], [-7.72, -6.04, 31.85], [-5.17, -3.19, 31.09], [0.46, -10.68, 31.05], [-6.1, -14.93, 29.9], [-6.25, -5.42, 29.57], [-1.51, -11.43, 29.19], [-1.65, -1.91, 28.91], [-8.23, -6.18, 27.76], [-5.59, -3.3, 27.66], [0.0, -10.8, 26.96], [-4.87, -14.6, 24.53], [-2.29, -11.75, 23.83], [-1.61, -1.95, 23.82], [-8.16, -6.21, 22.55], [-3.38, -14.02, 22.27], [-3.6, -2.71, 22.0], [1.31, -10.39, 21.79], [-5.36, -14.72, 20.38], [-4.67, -4.94, 20.37], [-2.0, -2.02, 19.81], [-5.73, -12.95, 31.85], [-3.17, -10.1, 31.09], [-0.54, -7.22, 31.05], [-7.1, -11.48, 29.9], [-4.26, -12.33, 29.57], [-2.5, -7.97, 29.19], [0.34, -8.83, 28.91], [-6.24, -13.09, 27.76], [-3.59, -10.21, 27.66], [-1.0, -7.35, 26.96], [-5.87, -11.14, 24.53], [-3.33, -8.33, 23.82], [0.34, -8.82, 23.84], [-6.15, -13.1, 22.56], [-4.37, -10.59, 22.25], [-1.62, -9.6, 21.97], [0.3, -6.95, 21.77], [-6.34, -11.29, 20.32], [-2.61, -11.86, 20.38], [-0.01, -8.92, 19.82], [-6.73, -9.5, 31.85], [-4.17, -6.64, 31.09], [-1.53, -3.77, 31.05], [-8.1, -8.02, 29.9], [-5.26, -8.88, 29.57], [-3.5, -4.52, 29.19], [-0.65, -5.37, 28.91], [-7.24, -9.64, 27.76], [-4.59, -6.75, 27.66], [-1.99, -3.89, 26.96], [-6.87, -7.68, 24.53], [-4.32, -4.86, 23.84], [-0.65, -5.37, 23.82], [-7.16, -9.66, 22.49], [-5.4, -7.09, 22.22], [-2.65, -6.22, 22.01], [-0.71, -3.54, 21.71], [-7.34, -7.8, 20.28], [-3.66, -8.43, 20.29], [-1.18, -5.62, 19.81]], "largest_force_eV_per_A": 0.032}, "run_times": ["structure search with the learned potential PET-MAD and D3 (172 atoms): 172 s on 16 vCPUs (AMD EPYC).", "r²SCAN+rVV10 relaxation of a slab in our DFT code, 3 runs (60 to 172 atoms): 56 to 709 s each on 16 vCPUs (Intel Xeon).", "r²SCAN+rVV10 single point of a slab in our DFT code (172 atoms): 408 s on 60 vCPUs (Intel Xeon).", "r²SCAN+rVV10 single point of a slab in our DFT code, 2 runs (60 to 112 atoms): 58 to 63 s each on 16 vCPUs (Intel Xeon)."]}